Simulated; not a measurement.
{"film": "amorphous In–Ga–Zn oxide (In:Ga:Zn = 1:3:6)", "defect": "one F in place of an O", "series": "F atoms in place of O in amorphous In–Ga–Zn oxide (In:Ga:Zn = 1:3:6), from site to site", "method": "Plane-wave PAW DFT in our DFT code, at the one k-point (¼, ¼, ¼) and at the film's own fixed lattice. r²SCAN found the structures, with the middle of a smooth cutoff at 330 eV in the searches and then at 540 eV. HSE06, DD-PBE0 and HISS are single points at those structures, at 510 eV. DD-PBE0 has 1/ε∞ = 0.288 of exact exchange, by the film's calculated ε∞, and HISS is a double range-separated hybrid. An even number of electrons was relaxed without spin, and then tested for a lower magnetic state in r²SCAN, but not in the hybrids. \"HSE06, relaxed\" is no single point, but has each structure converged again in HSE06. At each charge DFT relaxed starting structures about the site. Where a first round of those gave a form of the wanted sort, with an even number of electrons, a learned potential proposed more. The lowest form of that sort was taken, which needn't be the lowest in the cell. Where hops were searched, it then settled, step by step, into any lower minimum that it reaches with its charge kept, either over less than 0.2 eV or, if that minimum is no hop away, by a way no higher than its lowest hop. The film wasn't annealed about it. At +1 it's the ion F⁻ at the chosen O's site, or within 2.5 Å of it. At −1, r²SCAN searched for a form that traps two further electrons on metals, of which one lies within 4.2 Å of that site or of the ion. Where there is none, or the level (+1/−1) lies over the conduction edge, it's a shallow donor as far as this search shows, and any such trap is at most metastable. Its starts had the ion at or beside its site, so that form and level are for an ion that has had no time to diffuse away. Parting into a neutral vacancy and a distant ion is often lower, and is estimated apart, where both were calculated. That adds the vacancy's formation energy to that of the added ion that is its cell's lowest in r²SCAN, with no interaction or barrier. Charge 0 wasn't searched, since all three traps of one electron that we tested gave it to the band in a larger cell. A formation energy has the Fermi level at the same method's conduction edge, counts F from ½F₂ and O from ½O₂ at rest, and has Kumagai and Oba's correction for a charge's images. A level (q/q′) is the Fermi level at which those charges' lowest forms tie. Unless they say otherwise, levels are counted from the same method's conduction edge in the perfect cell, with its atoms at rest, so a positive one is in the band. The valence edge is that cell's highest filled level, and a level under it means that the holes would rather be in the band. Two charges' forms may lie at different places, and what is calculated from both then includes the energy of that move. The edges are from a 2×2×2 mesh through Γ. Electrons that spread over more than a quarter of the atoms are the band's, and give no value. Atoms' charges and spins, lengths and harmonic wavenumbers are r²SCAN's, the last with all but the defect's own atoms held. A free energy adds the ideal gases, those atoms' modes and an O₂'s spin states, less the chosen O's three modes for each O of the film that those atoms include or replace, and no other change in the film's vibrations or edges. To see whether the glass itself had relaxed, each of r²SCAN's forms was undone and relaxed, which can miss a gain. A form one hop away wasn't, and may include one. It's the end of a hop that was recorded, and others may end lower. In, Ga and Zn count as bonded to O, F or N within 2.65, 2.35 and 2.5 Å, and to Cl within 0.35 more. Two anions are bonded within 2.1 Å, or 2.3 with Cl. A metal's count of O leaves out an added O₂. Its bond to O is broken or made if it passes that length by 0.15 Å on both sides. Coordinates are in Å from the middle of the defect's anions, or from the O that has most of a lone hole, as are a form's distances to the chosen site and to other forms. The film's change leaves out any atom that is added or taken out, with its bonds.", "film's_making": "The film is modelled by 8 cubic, periodic and stoichiometric cells of 154 atoms, with no surface and no hydrogen of their own. A learned potential cooled each from a melt, at 10 K/ps from 1,900 to 700 K, at no pressure. r²SCAN relaxed the cells to zero pressure, though a cube keeps a shear stress of about 1 GPa, and aged them: it put a vacancy (neutral, and +2) or a proton at each O, or a hydride beside each metal atom, relaxed, undid that and relaxed again, and kept any form that was over 0.04 eV lower with no O–O or metal–metal bond. A wider search can still find lower ones. A sputtered or ALD film isn't made so, and its structure may differ.", "known_errors": "At 30 sites of ten such defects in three compositions, r²SCAN's search was repeated with up to twice the starts and other random shakes. Of their 55 forms, 51 kept their energy within 0.05 eV. The other four differed by 0.3 to 0.5 eV (20 to 35% of r²SCAN's mean gap), two each way, so a search can miss a lower form. The two that fell were among the five traps beside F or Cl, so the level (+1/−1) may well be too high, there by 0.15 eV. In cells four times as large, relaxed again in r²SCAN at the lower cutoff and with no new search, 55 formation energies moved by 0.13 eV, and 39 levels by 0.12 (root mean squares; both about 9% of that gap). Those of charged added O, of two holes and of two trapped electrons moved by up to 0.5. At the same structures, 16 r²SCAN levels differed in VASP by 0.04 eV, and 47 formation energies by 0.08 (root mean squares; 3 and 6% of that gap). From each method's conduction edge, 27 two-electron levels of added O, and of N, F or Cl in an O's place, lay on average 0.60 eV higher in r²SCAN than in the RPA with G₀W₀'s edge, and 0.42 higher in HSE06 (20 and 14% of G₀W₀'s gap). DD-PBE0's and HISS's differed from the RPA's by 2 and 4% of it (root mean squares).", "lab_check": "No energy or level of this defect in an amorphous film was compared with a measurement, so those and their trends with composition are unchecked. In crystals, the enthalpies of making ZnF₂ and GaF₃ from their metals' oxides and F₂, with O₂ given off, were compared with measured ones, at 298 K and with r²SCAN's harmonic modes. HSE06's were 2.5% off (0.05 eV for each F; a root mean square), within our bar of 0.2 eV, r²SCAN's and DD-PBE0's 3%, and HISS's 6%. In crystalline In₂O₃ and ZnO, r²SCAN's search found no form that traps further electrons. That agrees with measured films of In₂O₃ and (Mg,Zn)O, in which F is a shallow donor, though most of their F gives no carrier. HSE06's gap of amorphous InGaZnO₄ is 21% under measured ones, and DD-PBE0's and HISS's are 8 to 9% over.", "cell": {"atoms": "In7 Ga21 Zn42 O84", "side_Å": 12.43, "film's_density_g/cm³": 5.44}, "site": "cell 6, site 73 (Ga2Zn2), an O that was chosen at random, apart from its cell's others", "that_O_in_the_perfect_film": {"its_metals_(and_how_many_O_each_has)": "Ga at 1.87 Å (4 O), Ga at 1.95 Å (4 O), Zn at 1.99 Å (4 O), Zn at 2.33 Å (5 O)", "Bader_charge_e": -1.33, "electron's_potential_energy_over_the_mean_at_O_eV": -0.64, "atoms_within_3.5_Å_of_it_xyz": "O 0.00 0.00 0.00; Ga 1.79 -0.11 -0.52; Ga -1.28 -1.00 -1.08; Zn -0.46 -0.12 1.93; Zn -0.86 1.91 -1.02; O -1.64 0.49 -2.05; O -0.03 -2.07 -2.07; O 2.38 -1.82 -0.28; O 2.79 1.15 0.33; O 1.28 -0.09 2.81; O 2.09 0.32 -2.35; O -2.30 0.52 2.16; O -2.51 -1.98 -0.24; O 1.07 2.84 -1.34; O -0.70 -1.95 2.65; O -1.76 2.83 0.47; Ga 1.27 -3.05 -1.11"}, "cell's_gap_eV": {"r²SCAN": 1.45, "HSE06": 2.62, "DD-PBE0": 3.69, "HISS": 3.51, "HSE06, relaxed": 2.67}, "calculated_static_permittivity_in_the_correction": 11.7, "charges": [{"charge": "+1", "starting_structures": "26", "it_is": "a fluoride ion", "its_anions": [{"atom": "F", "its_metals_(and_how_many_O_each_has)": "Ga at 1.91 Å (3 O), Zn at 2.14 Å (3 O), Zn at 2.39 Å (4 O)", "Bader_charge_e": -0.8}], "from_the_chosen_site_Å": 0.27, "film's_change": {"furthest_move": "Ga by 0.70 Å", "move_over_0.5_Å": "1 Ga", "bonds_made": "1 Ga–O"}, "atoms_within_3.5_Å_xyz": "F 0.00 0.00 0.00; Ga 1.76 -0.24 -0.70; Zn -0.69 -0.21 2.01; Zn -1.10 1.77 -1.18; O -1.76 0.24 -2.09; O 2.67 1.03 0.20; Ga -1.92 -1.50 -1.62; O 1.09 -0.23 2.72; O 2.16 -1.98 -0.39; O 1.78 0.18 -2.49; O 0.86 2.68 -1.46; O -0.28 -2.29 -2.18; O -2.50 0.39 1.99; O -1.95 2.69 0.32; O -0.89 -2.09 2.52; Ga 2.07 2.76 -0.03", "its_own_atoms'_wavenumbers_cm⁻¹": [395, 264, 155], "formation_energy_eV": {"r²SCAN": -0.52, "HSE06": -0.25, "DD-PBE0": 0.17, "HISS": 0.08, "HSE06, relaxed": -0.23}, "of_which_the_images'_correction_in_r²SCAN_eV": 0.14, "to_add_for_a_free_energy_eV": {"against": "1 bar of F₂ and 0.2 bar of O₂", "100 °C": -0.07}}, {"charge": "−1", "starting_structures": "44, of which 22 shared their charge with a band, or had no bond to hold it", "it_is": "a fluoride ion, with two electrons trapped near it", "its_anions": [{"atom": "F", "its_metals_(and_how_many_O_each_has)": "Ga at 1.95 Å (3 O), Zn at 1.98 Å (3 O)", "Bader_charge_e": -0.8}], "trapped_electrons": {"of_the_highest_filled_level": "Ga with 3 O has 22% (and gains 0.72 e), Zn with 3 O has 19% (and gains 0.43 e)", "closest_of_those_metals": "Ga–Zn at 2.37 Å, against 3.52 in the perfect film"}, "from_the_chosen_site_Å": 0.63, "film's_change": {"furthest_move": "Ga by 1.24 Å", "move_over_0.5_Å": "1 Ga, 2 O and 1 In", "bonds_broken": "1 In–O", "bonds_made": "1 In–O"}, "atoms_within_3.5_Å_xyz": "F 0.00 0.00 0.00; Ga -1.15 -0.73 -1.40; Zn -0.18 0.35 1.94; O -1.38 0.93 -2.10; Zn -0.45 2.39 -1.32; O 0.26 -1.67 -2.26; O -2.28 -1.77 -0.47; O -0.36 -1.52 2.52; O -1.97 1.01 2.02; O 2.76 -1.30 -0.45; O 1.76 1.00 -2.36; O 1.61 0.37 2.65; Zn -1.75 -2.25 1.32; Ga 1.64 -2.50 -1.27", "its_own_atoms'_wavenumbers_cm⁻¹": [440, 247, 148], "trapped_electrons'_Kohn–Sham_level_from_the_conduction_edge_eV": {"r²SCAN": -0.17, "HSE06": -0.81, "DD-PBE0": -1.75, "HISS": -1.34, "HSE06, relaxed": -0.89}, "formation_energy_eV": {"r²SCAN": 0.73, "HSE06": 0.61, "DD-PBE0": 0.2, "HISS": 0.43, "HSE06, relaxed": 0.58}, "of_which_the_images'_correction_in_r²SCAN_eV": 0.11, "to_add_for_a_free_energy_eV": {"against": "1 bar of F₂ and 0.2 bar of O₂", "100 °C": -0.07}}], "between_the_charges'_forms_in_r²SCAN_Å": {"+1 and −1": 0.8}, "levels_from_the_conduction_edge_eV": {"(+1/−1)": {"r²SCAN": 0.63, "HSE06": 0.43, "DD-PBE0": 0.01, "HISS": 0.18, "HSE06, relaxed": 0.41}}, "stablest_of_these_charges_at_the_conduction_edge,_before_any_hop": {"r²SCAN": "+1", "HSE06": "+1", "DD-PBE0": "+1", "HISS": "+1", "HSE06, relaxed": "+1"}, "those_methods_agree_on_it": true, "formation_energy_of_this_site's_bare_vacancy,_before_any_settling_elsewhere,_by_charge_eV": {"+2": {"r²SCAN": 3.68, "HSE06": 4.04, "DD-PBE0": 5.0, "HISS": 5.06, "HSE06, relaxed": 4.09}, "0": {"r²SCAN": 4.17, "HSE06": 4.0, "DD-PBE0": 4.08, "HISS": 4.46, "HSE06, relaxed": 4.0}}, "energy_of_filling_it_from_½F₂,_with_electrons_at_the_conduction_edge_eV": {"from charge 0 to +1": {"r²SCAN": -4.7, "HSE06": -4.25, "DD-PBE0": -3.91, "HISS": -4.38, "HSE06, relaxed": -4.23}, "from charge +2 to +1": {"r²SCAN": -4.2, "HSE06": -4.29, "DD-PBE0": -4.83, "HISS": -4.98, "HSE06, relaxed": -4.32}}, "if_it_parts_into_that_vacancy_and_a_distant_ion": {"added_ions_compared_in_this_cell": 2, "formation_energy_of_the_lowest_at_−1_eV": {"r²SCAN": -3.47, "HSE06": -3.47, "DD-PBE0": -3.99, "HISS": -4.14, "HSE06, relaxed": -3.49}, "its_sum_with_the_neutral_vacancy's_eV": {"r²SCAN": 0.71, "HSE06": 0.53, "DD-PBE0": 0.09, "HISS": 0.31, "HSE06, relaxed": 0.51}, "that_sum_over_the_searched_form_at_−1_eV": {"r²SCAN": -0.02, "HSE06": -0.08, "DD-PBE0": -0.1, "HISS": -0.11, "HSE06, relaxed": -0.07}, "level_(+1/−1)_with_that_sum,_from_the_conduction_edge_eV": {"r²SCAN": 0.62, "HSE06": 0.39, "DD-PBE0": -0.04, "HISS": 0.12, "HSE06, relaxed": 0.37}}, "notes": ["At charge −1, in r²SCAN, the highest filled level lies over the conduction edge or within 0.3 eV of it, so in a larger cell the band may take its electrons.", "In r²SCAN, HSE06, DD-PBE0, HISS and relaxed HSE06 it's a shallow donor here, unless the ion can leave its site behind, and this form at −1 is at most metastable."], "note_on_the_runs": "A run of rough relaxations has up to four, with the time of all and the steps of the longest.", "run_times": ["rough r²SCAN relaxations of a search, in our DFT code, 29 runs (154 atoms): 86 to 1,109 s each on 4 vCPUs (AMD EPYC, Intel Xeon).", "relaxations with a learned potential, and not DFT (154 atoms): 4 s on one shared H100.", "r²SCAN relaxation and single point, in our DFT code, 3 runs (154 atoms): 193 to 243 s each on 8 vCPUs (AMD EPYC, AMD EPYC 9755).", "single points in HSE06, DD-PBE0, HISS, with the search for lower states, in our DFT code, 2 runs (154 atoms): 40 to 64 s each on one H100.", "HSE06 relaxation and single point, in our DFT code, 2 runs (154 atoms): 21 to 23 s each on one H100.", "r²SCAN force constants by finite differences, in our DFT code, 3 runs (154 atoms): 244 to 348 s each on 8 vCPUs (AMD EPYC 9755, Intel Xeon).", "the molecule F₂ in each method, with its modes, in our DFT code (2 atoms): 238 s on 8 vCPUs (AMD EPYC 9755).", "the molecule O₂ in each method, in our DFT code (2 atoms): 270 s on 8 vCPUs (AMD EPYC).", "rough r²SCAN relaxations of a search, in our DFT code (154 atoms): 48 s on 8 vCPUs (AMD EPYC).", "single points in HSE06, DD-PBE0, HISS, with the search for lower states, in our DFT code (154 atoms): 46 s on one H200.", "HSE06 relaxation and single point, in our DFT code (154 atoms): 23 s on one H200.", "single points in r²SCAN, HSE06, DD-PBE0, HISS, with the search for lower states, in our DFT code (154 atoms): 112 s on one H200.", "single points in HSE06, with the search for lower states, in our DFT code (154 atoms): 38 s on one H200."]}